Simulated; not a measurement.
{"formula": "Ti8In2Sb", "space_group": "C2/m", "property": "plasma frequency and Fermi velocity", "method": {"name": "r²SCAN", "program": "The DFT code and BoltzTraP2 26.3.1", "known_error": "In our tests on 28 metals, its plasma frequencies missed the measured ones by 13% in the median and were mostly too high, most of all in the magnets Fe and FeSn, at 1.7 and 2.6 times the measured."}, "notes": ["BoltzTraP2 interpolated the bands from 1060 irreducible k-points. The sums over the Fermi surface are at 300 K, without spin–orbit coupling. The plasma frequency is Drude's, unscreened. All electrons are taken to have one mean free path λ, which isn't calculated. Correlations that make electrons heavier are left out.", "These are the figures of the magnetic order that is given, and can change much with that order.", "The remaining notes are on the crystal's structure and ground state.", "r²SCAN can give a metal moments that are too large, or that the real one lacks, and can choose the wrong order."], "values": {"plasma_frequency_eV": 1.35, "rms_fermi_velocity_1e5_m_per_s": 1.64, "resistivity_times_mean_free_path_1e-16_ohm_m2": 48.0, "lowest_plasma_frequency_eV": 0.95, "highest_plasma_frequency_eV": 1.75, "resistivity_times_mean_free_path_along_best_axis_1e-16_ohm_m2": 30.0, "resistivity_times_mean_free_path_along_worst_axis_1e-16_ohm_m2": 86.7}, "structure": {"cell": {"a": 15.307, "b": 3.966, "c": 6.928, "beta": 107.07}, "sites": [["Ti", "4i", 0.0815, 0, 0.4428], ["Ti", "4i", 0.183, 0, 0.9293], ["Ti", "4i", 0.3687, 0, 0.8143], ["Ti", "4i", 0.449, 0, 0.2747], ["In", "4i", 0.2755, 0, 0.359], ["Sb", "2a", 0, 0, 0]], "relaxed_in": "r²SCAN", "starting_structure": "a calculated one from the Alexandria database"}, "ground_state": {"method": "r²SCAN", "program": "dft", "energy_above_hull_meV_per_atom": 33, "magnetic_order": "antiferromagnetic"}, "notes_on_the_results": {"notes": ["The plasma frequency is 1.75 eV along b, 1.23 at 4° from c and 0.95 at 4° from the normal to the bc plane, with a root mean square of 1.35. On their own k-mesh, these sums have 0.47 states per eV and atom at the Fermi level.", "The resistivity times λ is 30.0 × 10⁻¹⁶ Ω m² along b, 57.1 at 4° from c and 86.7 at 4° from the normal to the bc plane, with a harmonic mean of 48.0."]}, "run_times": {"this_property": ["r²SCAN single point with band energies, 9 runs (22 atoms, 320 k-points, spin-polarised): from 1.9 min (bands at 59 k-points) to 4.6 min (bands at 320 k-points) on 16 vCPUs (AMD EPYC), summing to 32 min.", "BoltzTraP2, band interpolation and Boltzmann transport, 4 runs (22 atoms): from 3 s (26 bands, 59 irreducible k-points) to 9 s (28 bands, 1,060 irreducible k-points) on 4 vCPUs (AMD EPYC), summing to 20 s.", "Together these used 8.4 vCPU-hours."]}}